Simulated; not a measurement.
{"step": "Ni(C2H4)Cl* → NiCl* + C2H4*", "face": "NiAl(100)", "about": "Part of a network of reactions for the thermal atomic layer deposition of NiAl on itself. The slab was cut from the crystal at rev-vdW-DF2's lattice (a = 2.881 Å), and is 8.6 Å thick, with its lowest 57% of atoms held and Al outermost. In rev-vdW-DF2 its surface energy is 26% above that of the lowest face that was tried, (110), at chemical potentials midway between those of the film's equilibria with its two neighbouring solids. In rev-vdW-DF2's tests of this slab with Cl, CO and an adatom, a finer k-mesh than the energies' moved an energy of adsorption by up to 0.02 eV (1.4%), a wider cell (where the site was the same) by 0.007 eV (0.4%), and more held layers by 0.03 eV (1.9%), where the percentages are of those energies' mean size.", "method": "Plane-wave PAW DFT in our DFT code. rev-vdW-DF2 made the structures and vibrations, from starts that learned potentials proposed, and r²SCAN+rVV10, optB88-vdW and RPBE are single points on those structures. optB88-vdW is close kin to rev-vdW-DF2, so their agreement shows little, and RPBE has no dispersion, so it binds large fragments too weakly. A star marks what is adsorbed. Each fragment is alone in its cell on a clean face, where a film that grows is crowded and rough. Energies are electronic, with no zero-point energy unless they say so. The slab is Al48Ni36, with its lowest 48 atoms held, in a cell of 1.00 nm² by 25 Å, with a dipole correction. Its k-mesh is 2×2 shifted for structures and 3×3 shifted for energies, which are extrapolated from a Gaussian smearing of 0.2 eV. Each energy had a search for lower electronic states. rev-vdW-DF2's also tested for a magnet, and the other methods have spin only where it found one. Wavenumbers are with the slab held still, so by the reduced mass the stretch of a bond to one of its atoms is too low, by up to about half where that atom is much the lighter. Reactants and products are each at their lowest found, and apart, from runs that aren't among those timed here. Atoms count as bonded within 1.22 times the sum of their covalent radii plus 0.1 Å, and hollows of different stacking aren't told apart.", "search": "The learned potential PET-MAD began 32 scans, and refined the lowest, which it also tried at 24 other places. Another learned potential climbed from 32 copies of the lowest tops. DFT tried 2 of the lowest paths, and a lower one may exist. Moves between sites and conformers are taken to be faster than the step. One calculator jumped between all these structures, which is the likely cause of any warning on its trajectory's energy.", "known_errors": ["Against 15 barriers of small molecules on Ru, Rh, Ir and NiAl, derived from measurements (three are those of functionals that match molecular beams, one of them RPBE), the mean absolute error was 0.41 eV (46% of the mean size) in rev-vdW-DF2, 0.50 (55%) in r²SCAN+rVV10, 0.35 (39%) in optB88-vdW and 0.16 (18%) in RPBE. On average rev-vdW-DF2 put the 7 from the gas 0.56 eV (77%) too low, the 5 splittings on the surface 0.29 eV (31%) too low and the 3 recombinations 0.28 eV (22%) too high. In rev-vdW-DF2, 29 differences between them of over 0.2 eV (0.87 on average) were 58% off, and 86% had the right sign. So rev-vdW-DF2 missed our pass mark (0.2 eV and 25%, with differences under 50% off and 85% right in sign). RPBE met it. Trends between faces are barely tested. No measured case had a halogen, a precursor or a large ligand, or was on Mo or a silicide.", "In all 26 whole reactions that were checked against tabulated enthalpies (of metal halides, carbonyls and RuO₄), all four methods put the way from the gaseous precursor to the film too far uphill, by a mean 1.6 to 1.9 eV a molecule (47% to 57% of the mean size). Their spread doesn't show this error, and how it's shared among the steps is unknown.", "A random 162 steps were searched again on PET-MAD alone, about three times as hard and from another seed. In rev-vdW-DF2 its top was over 0.1 eV lower (about 14% of a typical barrier) in 24, and that much higher in 11. Only 10 of the lower ones were converged saddles that lead to the products, and those were at most 0.5 eV lower.", "As a test of the program alone, VASP made r²SCAN+rVV10 single points on the same structures for 1099 steps of smaller fragments without spin. Its barriers differed from our DFT code's by a mean 0.004 eV (0.6% of their mean size), and by at most 0.03."], "outcome": "The top is a saddle that was converged on DFT's forces, with a negative curvature along its mode. DFT relaxations from its two sides gave the structures before and after it. Those could stop at 0.05 eV/Å, so either may be a shelf and no true minimum.", "top_above_the_reactants_eV": {"rev-vdW-DF2": 0.58, "r²SCAN+rVV10": 0.65, "optB88-vdW": 0.57, "RPBE": 0.58, "range": "0.08 eV, 13% of their mean size (0.08 eV without RPBE)"}, "reaction_energy_eV": {"rev-vdW-DF2": -0.24, "r²SCAN+rVV10": -0.13, "optB88-vdW": -0.28, "RPBE": -0.37, "range": "0.24 eV, 94% of their mean size (0.15 eV without RPBE)", "signs": "agree"}, "rates": {"about": "By transition-state theory, at kT/h over the highest in free energy of the top and the two sides, with no tunnelling, diffusion or count of equivalent paths. Where two fragments meet, a constant is per site, and is to be multiplied by both coverages. The adsorbate's atoms vibrate harmonically on a rigid slab, with imaginary modes and those under 50 cm⁻¹ raised to that, which understates the entropy of what is loosely bound.", "°C": [200, 300, 400], "forward": {"rev-vdW-DF2_zero_point_change_to_the_top_eV": -0.03, "rev-vdW-DF2_prefactor_over_the_top_at_300_°C_per_s": "1.4e+13", "log10_rate_constant_per_s": {"rev-vdW-DF2": [7.3, 8.4, 9.1], "r²SCAN+rVV10": [6.5, 7.7, 8.6], "optB88-vdW": [7.3, 8.4, 9.1], "RPBE": [7.3, 8.4, 9.1], "range": [0.8, 0.7, 0.5], "range_without_RPBE": [0.8, 0.7, 0.5]}}, "backward": {"rev-vdW-DF2_zero_point_change_to_the_top_eV": -0.04, "rev-vdW-DF2_prefactor_over_the_top_at_300_°C_per_s": "6.0e+12", "log10_rate_constant_per_s": {"rev-vdW-DF2": [4.5, 5.9, 7.0], "r²SCAN+rVV10": [4.9, 6.3, 7.3], "optB88-vdW": [4.0, 5.6, 6.7], "RPBE": [3.1, 4.8, 6.0], "range": [1.8, 1.5, 1.3], "range_without_RPBE": [0.9, 0.7, 0.6]}}}, "in_rev-vdW-DF2": {"apart": {"Ni(C2H4)Cl*": "Ni to 4 Al and 1 Ni; C to 1 Al (×2); Cl to 1 Al", "NiCl*": "Ni to 4 Al and 1 Ni; Cl to 1 Al", "C2H4*": "C to 1 Al (×2)"}, "along_the_path": {"before": {"eV_against_the_top_on_the_structures_mesh": -0.58, "parting_Ni1–C2_Å": 2.34, "bonded": "Ni to 4 Al and 1 Ni; C to 1 Al (×2); Cl to 1 Al"}, "top": {"eV_against_the_top_on_the_structures_mesh": 0.0, "parting_Ni1–C2_Å": 3.69, "bonded": "Ni to 4 Al and 1 Ni; C to 2 Al; C to 1 Al; Cl to 1 Al"}, "after": {"eV_against_the_top_on_the_structures_mesh": -0.7, "parting_Ni1–C2_Å": 4.93, "bonded": "Ni to 4 Al and 1 Ni; C to 1 Al (×2); Cl to 1 Al"}}, "at_the_top": {"bonds_to_the_slab_Å": {"Ni1–Al(s)": [2.34, 2.38, 2.42, 2.43], "Ni1–Ni(s)": [2.74], "C2–Al(s)": [2.16, 2.48], "C5–Al(s)": [2.07], "Cl8–Al(s)": [2.35]}, "own_bonds_Å": {"C2–H3": 1.11, "C2–H4": 1.1, "C2–C5": 1.57, "C5–H6": 1.1, "C5–H7": 1.1, "Ni1–Cl8": 2.25}, "bader_charge_e": -3.46, "bader_charges_e": {"Ni1": -1.32, "C2": -0.78, "H3": 0.01, "H4": 0.02, "C5": -0.66, "H6": -0.01, "H7": 0.0, "Cl8": -0.73}, "work_function_eV": {"clean": 4.22, "with_it": 4.32}, "d_band_centre_of_the_bonded_atoms_when_clean_eV": -1.98, "largest_move_of_a_slab_atom_Å": 0.25, "wavenumbers_cm-1": "70i 55 81 121 152 160 175 190 288 302 368 478 530 859 947 1030 1079 1166 1354 1374 2847 2906 2935 2952", "structure_Å": "Ni1 0.00 0.00 1.27; C2 0.10 -3.64 1.82; H3 -0.35 -4.50 2.37; H4 -0.31 -2.78 2.37; C5 1.66 -3.72 1.93; H6 1.96 -4.64 2.47; H7 2.02 -2.88 2.54; Cl8 -1.91 -0.45 2.39; Ni(s) -0.05 -0.04 -1.47; Al(s) -0.32 1.99 0.01; Al(s) 1.98 0.34 0.06; Al(s) -2.04 -0.45 0.04; Al(s) 0.38 -2.02 -0.03; Al(s) -1.00 -4.27 0.07; Al(s) 2.68 -3.67 0.13"}}, "run_times": ["a search for a fragment's poses with the learned potential PET-MAD (92 atoms): 890 s on 16 vCPUs (Intel Xeon).", "a search for a step's saddles with the learned potential PET-MAD (92 atoms): 1,922 s on 16 vCPUs (Intel Xeon).", "rev-vdW-DF2 search for a saddle and its ends in our DFT code, with the learned potential PET-MAD choosing the steps, 2 runs (92 atoms): 586 to 1,218 s each on 16 vCPUs (Intel Xeon).", "rev-vdW-DF2 relaxation of a slab in our DFT code (84 atoms): 53 s on 16 vCPUs (Intel Xeon).", "rev-vdW-DF2 single point on a slab in our DFT code, with a search for lower electronic states, 3 runs (84 to 92 atoms): 25 to 516 s each on 16 vCPUs (AMD EPYC, Intel Xeon).", "r²SCAN+rVV10 single point on a slab in our DFT code, with a search for lower electronic states, 2 runs (84 to 92 atoms): 214 to 266 s each on 16 vCPUs (Intel Xeon).", "optB88-vdW single point on a slab in our DFT code, with a search for lower electronic states, 2 runs (84 to 92 atoms): 37 to 51 s each on 16 vCPUs (AMD EPYC, Intel Xeon).", "RPBE single point on a slab in our DFT code, with a search for lower electronic states, 2 runs (84 to 92 atoms): 58 to 84 s each on 16 vCPUs (Intel Xeon).", "searches for saddles and their ends with a learned potential, and not DFT (92 atoms): 14 s on one shared H100.", "rev-vdW-DF2 force constants of an adsorbate by finite differences in our DFT code, 2 runs (92 atoms): 360 to 1,004 s each on 16 vCPUs (AMD EPYC, Intel Xeon)."]}